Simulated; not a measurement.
{"formula": "PrPt", "space_group": "Pnma", "property": "relaxed structure and ground state", "method": {"name": "revPBE", "program": "our DFT code", "in_general": "The crystal is relaxed with density functional theory in our DFT code, a plane-wave PAW code, using revPBE, a GGA functional, with spin. DFT starts from a learned potential's guess (PET-MAD or PET-OMat) where that lies near the starting structure, and from the starting structure too where the guess goes far. A few collinear magnetic orders are tried wherever a moment survives, and the relaxation keeps the starting symmetry unless such an order lowers it. All this is at 0 K, for perfectly ordered crystals, without zero-point energy, spin–orbit coupling, a Hubbard U or long-range dispersion forces.", "caveats": ["Holding 4f in the core can leave false steps in formation energy against La and Lu, which keep it in the valence. We haven't measured them in revPBE. A frozen 4f shell overstates the lanthanides' contraction. In our r²SCAN tests against measured cells, insulators' volumes were typically 2% too large with Pr or Nd and 1 to 2% too small with Dy to Tm, against 0.5% too large with Y, La or Lu.", "Our PAW files hold the 4f electrons of Pr in the core, as those of a trivalent ion, so its 4f moments and levels are left out unless a method treats that shell by name."]}, "notes": ["Pr is calculated as trivalent, with its 4f electrons held in the core, so their moment and levels are left out. Its PAW file is pslibrary's, regenerated by Quantum ESPRESSO 7.5's atomic code with an added f projector that was set by agreement with VASP.", "Holding 4f in the core can leave false steps in formation energy against La and Lu, which keep it in the valence. We haven't measured them in revPBE. A frozen 4f shell overstates the lanthanides' contraction. In our r²SCAN tests against measured cells, insulators' volumes were typically 2% too large with Pr or Nd and 1 to 2% too small with Dy to Tm, against 0.5% too large with Y, La or Lu."], "values": {"volume_Å3_per_atom": 25.44, "density_g_per_cm3": 10.96, "formation_energy_eV_per_atom": -1.103, "band_gap_eV": 0.0, "magnetic_order_without_4f_moments": "none"}, "structure": {"cell": {"a": 7.498, "b": 4.662, "c": 5.823}, "sites": [["Pr", "4c", 0.1827, 0.25, 0.1389], ["Pt", "4c", 0.044, 0.25, 0.6516]], "relaxed_in": "revPBE", "starting_structure": "a calculated one from the Materials Project", "before_relaxation": {"space_group": "Pnma", "cell": {"a": 7.418, "b": 4.619, "c": 5.744}, "sites": [["Pr", "4c", 0.1831, 0.25, 0.1381], ["Pt", "4c", 0.0444, 0.25, 0.6525]]}}, "notes_on_the_results": {"notes": ["Relaxed PrPt: space group Pnma, 8 atoms in the primitive cell, 25.44 Å³ per atom, 10.96 g/cm³", "Neighbours: Pr has 7 Pt at 3.02 to 3.19 Å and 8 Pr (4 at 3.86, 2 at 3.94 and 2 at 3.97 Å). Pt has 2 Pt at 3.00 Å and 7 Pr at 3.02 to 3.19 Å.", "Formation energy: −1.103 eV per atom, from double hcp Pr (space group P6_3/mmc) and fcc Pt (space group Fm-3m).", "Magnetism: no moments. No lower state came from starting with parallel spins. Pr's 4f moment is left out, since its 4f electrons are held in the core.", "Band gap (revPBE): none, so it is a metal. The density of states at the Fermi level, averaged over about 0.1 eV, is 0.58 per eV per atom."]}, "run_times": {"this_calculation": ["Our DFT code, revPBE single point, 5 runs (8 atoms): from 4 s (160 k-points, light settings) to 12 s (160 k-points, spin-polarised, light settings) on 4 vCPUs (AMD EPYC), summing to 41 s.", "Our DFT code, revPBE relaxation (8 atoms, 200 k-points, 6 steps): 33 s on 4 vCPUs (AMD EPYC).", "Our DFT code, revPBE relaxation (8 atoms, 480 k-points, 5 steps): 19 s on 16 vCPUs (AMD EPYC).", "Our DFT code, revPBE single point with band energies (8 atoms, 240 k-points, bands at 180 k-points): 17 s on 4 vCPUs (AMD EPYC).", "Together these used 11 vCPU-minutes."]}}